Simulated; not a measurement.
{"formula": "PrIr4B4", "space_group": "P4_2/n", "property": "Bader charges", "method": {"name": "r²SCAN, with Bader's analysis of the density", "program": "our DFT code", "known_error": "In our tests on ten compounds of lanthanides with 4f in the core, our DFT code's charge on the lanthanide was 0.03 to 0.08 e higher than VASP's, and no other element's differed by more."}, "notes": ["A Bader charge is not an oxidation state: in a salt it's usually smaller, and in an alloy it also counts how the atoms share the space.", "Our own script averages the atoms' charges, and gives any maximum of the density on a bond between two like atoms of a non-metal or metalloid to those atoms.", "Electrons between the atoms, as in an electride, count as an atom's unless the density has a maximum there.", "The values leave out spin–orbit coupling.", "The remaining notes are on the crystal's structure and ground state.", "Pr is calculated as trivalent, with its 4f electrons held in the core, so their moment and levels are left out. Its PAW file is pslibrary's, regenerated with an added f projector that was set by agreement with VASP.", "The ground state's values with spin–orbit coupling are our DFT code's without it, plus the changes that VASP finds in r²SCAN, since our DFT code can't add it with our PAW files that hold 4f electrons in the core."], "structure": {"origin_choice": 2, "cell": {"a": 7.688, "c": 3.962}, "sites": [["Pr", "2a", 0.25, 0.25, 0.25], ["Ir", "8g", 0.0905, 0.6409, 0.1426], ["B", "8g", 0.0292, 0.9081, 0.1437]], "relaxed_in": "r²SCAN", "starting_structure": "a calculated one from the Materials Project"}, "values": {"mean_charges_e": {"Pr": 1.75, "Ir": -0.59, "B": 0.15}, "mean_basin_volumes_Å3": {"Pr": 18.3, "Ir": 17.5, "B": 7.2}}, "ground_state": {"method": "r²SCAN", "program": "our DFT code", "energy_above_hull_meV_per_atom": 0, "magnetic_order_without_4f_moments": "none"}, "run_times": {"this_property": ["Our DFT code, r²SCAN single point with Bader charges (18 atoms, 400 k-points): 47 s on 16 vCPUs (Intel Xeon)."]}}